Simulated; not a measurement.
{"formula": "BaAu2Sn2", "space_group": "I4/mmm", "property": "optical response and colour of a metal", "method": {"name": "r²SCAN", "program": "dft", "known_error": "In our tests on 21 metals, its reflectance near 633 nm missed the measured one by 4 percentage points in the median, but by 19 to 28 in copper, TiN and AuAl₂, and in an earlier test by 38 in VN."}, "notes": ["The spectrum is that of independent particles, without local fields or spin–orbit coupling. The free electrons' damping isn't calculated, but taken as 0.1 eV. The transitions between bands are smeared by 0.1 eV, and their lifetimes, which would smooth peaks and dips, are left out.", "A reflectance is a flat surface's at normal incidence, and the colour is that of its mirror reflection in daylight. They and ε are means over polarisations. The film is free-standing and has that mean ε, and the sunlight is AM1.5G. The sphere is far smaller than the wavelength, and a value for a range is a mean over photon energy. The dip is the lowest clear local minimum from 390 to 750 nm, and its place is only rough.", "r²SCAN puts the filled d bands of Au too high, so any transitions from them begin too low, in a true metal by some tenths of an eV.", "The lowest plasmon is taken as the first energy at which ε₁ rises through zero with an ε₂ under 2, or under 5 if that zero is sharp. The strongest peak of energy loss can lie far higher. Over 8 eV ε₁ often grazes zero, so the plasmon can be many eV wide, and another zero could have counted. Its energy hasn't been tested against measurement."], "caution": "The crystal's structure or ground state is in some doubt; see the notes after the results.", "structure": {"cell": {"a": 4.75, "c": 11.743}, "sites": [["Ba", "2a", 0, 0, 0], ["Au", "4e", 0, 0, 0.381], ["Sn", "4d", 0, 0.5, 0.25]], "relaxed_in": "r²SCAN", "starting_structure": "a calculated one from the Open Quantum Materials Database"}, "values": {"unscreened_plasma_energy_of_free_electrons_eV": 5.77, "least_unscreened_plasma_energy_over_polarisations_eV": 4.01, "polarisation_of_plasmon_and_onset": "across c", "lowest_plasmon_eV": 11.41, "interband_onset_eV": null, "reflectance_percent": {"450 nm": 44, "550 nm": 58, "633 nm": 68, "650 nm": 68}, "permittivity_at_633_nm": {"ε1": -10, "ε2": 14}, "dip_in_reflectance": {"wavelength_nm": 460, "reflectance_percent": 44}, "interband_ε2": {"0.5 eV": 28, "0.75 eV": 23, "1 eV": 30, "1.25 eV": 20, "1.5 eV": 16, "2 eV": 12, "3 eV": 10, "5 eV": 5.8}, "plasmonic_quality_−ε1/ε2_at_633_nm": 0.72, "colour_CIELAB": {"L*": 81, "a*": 5, "b*": 14, "C*": 15}, "sunlight_absorbed_by_an_opaque_piece_percent": 36, "daylight_through_a_10_nm_film_percent": 41, "width_of_hyperbolic_range_eV": 0.0, "absorption_of_a_small_sphere_in_water_um2_per_um3": {"400 to 700 nm": 24, "700 to 1350 nm": 4.7}, "mean_interband_ε2_from_800_to_2500_nm": 23}, "ground_state": {"method": "r²SCAN", "program": "dft", "energy_above_hull_meV_per_atom": 46, "magnetic_order": "none"}, "notes_on_the_results": {"notes": ["The free electrons' plasma energy is 5.77 eV (6.5 across c and 4.0 along c). The plasmon is given for light polarised across c, where the crystal conducts best. With the transitions between bands, the lowest plasmon lies at 11.41 eV, where that polarisation's ε₁ rises through zero and ε₂, with the free electrons' part, is 0.79.", "Up to 8 eV, the mean ε₂ of the transitions between bands has a local peak of 11 at 3.1 eV. For light polarised across c, the ε₂ of the transitions between bands is already over 1 at 0.3 eV, the lowest energy that is looked at, so no onset is given. A clear window, in which it stays under 1 just above the plasmon, is looked for only where the plasmon lies under 5 eV.", "At 633 nm, by axis, ε is −12 + 10i across c and −5.3 + 21i along c. Depending on the polarisation, it reflects 72% across c and 60% along c, a contrast of 13 points by the unrounded values.", "The absorption of a small sphere of it in water has no strong, clear peak between 0.5 and 5 eV, but rises to 80 μm² per μm³ by 5 eV. The sphere's plasmon needs ε₁ near −3.5 and a small ε₂.", "From 2.28 eV to 3.33 eV, ε₁ is negative for one polarisation and positive for another, and that is the widest of several such stretches. But to count as hyperbolic it has to be larger in size than ε₂ in both, and no such range is 0.05 eV wide. Within that stretch it comes nearest at 2.55 eV, where ε is −3.4 + 7.1i across c and 4.7 + 10i along c.", "The remaining notes are on the crystal's structure and ground state.", "The crystal lies 46 meV per atom above another structure of this formula, a measured one (COD 4338536) in space group P4/nmm."]}, "run_times": {"this_property": ["r²SCAN single point with independent-particle optics (5 atoms, 512 k-points, 81 bands, k·p interpolation between the k-points): 86 s on 4 vCPUs (Intel Xeon)."]}}